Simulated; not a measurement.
{"formula": "Pb2Pm2O7", "space_group": "Fd-3m", "property": "effective masses", "method": {"name": "r²SCAN without spin–orbit coupling or phonons, as the bare bands' conductivity masses, averaged over each edge's carriers at 300 K", "program": "Our DFT code and BoltzTraP2 26.3.1", "known_error": "We have no test with 4f electrons in the core, and in our tests against HSE06 with spin–orbit coupling, r²SCAN's mean masses were 8% off for the electrons of 12 semiconductors and 13% off for the holes of nine, which were mostly too light."}, "notes": ["The distance to the next band is the least at one k-point, among the states within 0.1 eV of the edge.", "Spin–orbit coupling on its heavy atoms can change the masses markedly.", "Real 4f levels, which are left out, can lie within the gap, and then take the place of a band edge.", "The remaining notes are on the crystal's structure and ground state.", "Pm is calculated as trivalent, with its 4f electrons held in the core, so their moment and levels are left out. Its PAW file is pslibrary's, regenerated with an added f projector that was set by agreement with VASP.", "The gap in r²SCAN is typically 20 to 30% too narrow, by our tests.", "The ground state's values with spin–orbit coupling are our DFT code's without it, plus the changes that VASP finds in r²SCAN, since our DFT code can't add it with our PAW files that hold 4f electrons in the core."], "structure": {"origin_choice": 2, "cell": {"a": 10.842}, "sites": [["Pb", "16c", 0, 0, 0], ["Pm", "16d", 0.5, 0.5, 0.5], ["O", "8b", 0.375, 0.375, 0.375], ["O", "48f", 0.3431, 0.125, 0.125]], "relaxed_in": "r²SCAN", "starting_structure": "a calculated one from the Alexandria database"}, "values": {"electron_mass_mₑ": 0.34, "electron_density_of_states_mass_mₑ": 0.32, "effective_density_of_conduction_states_at_300_K_per_cm3": 4.6e+18, "conduction_bottom_at": "Γ", "distance_to_the_next_conduction_band_eV": 2.19, "hole_mass_mₑ": 2.3, "hole_density_of_states_mass_mₑ": 5.3, "effective_density_of_valence_states_at_300_K_per_cm3": 3.1e+20, "valence_top_at": "Γ", "distance_to_the_next_valence_band_eV": 0.0}, "ground_state": {"method": "r²SCAN", "program": "our DFT code", "energy_above_hull_meV_per_atom": 0, "magnetic_order_without_4f_moments": "none"}, "notes_on_the_results": {"notes": ["Three bands meet at the valence top, to within 5 meV."]}, "run_times": {"this_property": ["Our DFT code, r²SCAN single point with band energies, 2 runs (22 atoms, 3×3×3 k-mesh): 20 s (bands at 16 k-points) and 28 s (bands at 30 k-points) on 4 vCPUs (Intel Xeon).", "Our DFT code, r²SCAN single point with band energies, 4 runs (22 atoms, 3×3×3 k-mesh): from 17 s (bands at 101 k-points) to 42 s (bands at 320 k-points) on 16 vCPUs (Intel Xeon), summing to 2.0 min.", "BoltzTraP2, band interpolation and Boltzmann transport (22 atoms, 5 bands, 203 irreducible k-points): 7 s on 4 vCPUs (Intel Xeon).", "Together these used 35 vCPU-minutes."]}}